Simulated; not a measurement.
{"formula": "Rb3SnBr6", "space_group": "R-3", "property": "electric field gradients and quadrupole couplings", "method": {"name": "r²SCAN+rVV10", "program": "dft", "known_error": "In our tests on 74 crystals, 83 quadrupole couplings of various elements lay typically 10% from the measured ones, and within 25% four times in five, though small ones can be far off."}, "notes": ["The gradients are for atoms at rest. Vzz is the tensor's principal value of largest size. A coupling is the size of eQVzz/h, for the isotope's tabulated quadrupole moment Q (Stone, IAEA, INDC(NDS)-0833, 2021). A site's number counts its element's sites in the structure's order.", "Spin–orbit coupling is left out, which can move the gradients at and beside Sn. In our tests it moved some heavy elements' by next to nothing, and Bi's in Bi₂Se₃ by over half."], "caution": "The crystal's structure or ground state is in some doubt; see the notes after the results.", "structure": {"cell": {"a": 13.153, "c": 15.337}, "sites": [["Rb", "18f", 0.0158, 0.3897, 0.2527], ["Sn", "3a", 0, 0, 0], ["Sn", "3b", 0, 0, 0.5], ["Br", "18f", 0.023, 0.195, 0.3892], ["Br", "18f", 0.0392, 0.8605, 0.8998]], "relaxed_in": "r²SCAN+rVV10", "starting_structure": "a calculated one from the Alexandria database"}, "values": {"sites": {"Rb": {"Vzz_1e21_V_per_m2": -2.81, "asymmetry": 0.54, "isotope": "87Rb", "quadrupole_coupling_size_MHz": 9.07, "highest_NQR_line_MHz": 4.75}, "Sn1": {"Vzz_1e21_V_per_m2": -0.23, "asymmetry": 0.0}, "Sn2": {"Vzz_1e21_V_per_m2": 0.84, "asymmetry": 0.0}, "Br1": {"Vzz_1e21_V_per_m2": 11.7, "asymmetry": 0.25, "Vzz_axis": "towards a neighbouring Sn", "isotope": "79Br", "quadrupole_coupling_size_MHz": 87.1, "highest_NQR_line_MHz": 44.0}, "Br2": {"Vzz_1e21_V_per_m2": 39.0, "asymmetry": 0.11, "Vzz_axis": "towards a neighbouring Sn", "isotope": "79Br", "quadrupole_coupling_size_MHz": 291, "highest_NQR_line_MHz": 146}}}, "ground_state": {"method": "r²SCAN+rVV10", "program": "dft", "energy_above_hull_meV_per_atom": 48, "magnetic_order": "none"}, "notes_on_the_results": {"notes": ["By Löwdin's projections, Br1's p orbital along the axis of Vzz holds 1.78 electrons, and the two across it 1.94 each on average; Br2's p orbital along the axis of Vzz holds 1.57 electrons, and the two across it 1.94 each on average. These counts move charge from anions to cations, so they compare only between sites with like neighbours, and to about 0.03 electron. In our tests such counts followed large changes of a gradient, but not always those of about 10%.", "The remaining notes are on the crystal's structure and ground state.", "At its size, the gap in r²SCAN+rVV10 is typically 20 to 40% too narrow, by our tests, and can be under half the real one."]}, "run_times": {"this_property": ["r²SCAN+rVV10 single point with electric field gradients (20 atoms, 54 k-points): 15 s on 16 vCPUs (Intel Xeon).", "r²SCAN+rVV10 single point (20 atoms, 54 k-points): 23 s on 16 vCPUs (Intel Xeon).", "Together these used 10 vCPU-minutes."]}}